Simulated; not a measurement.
{"formula": "ZnGa2O4", "space_group": "Imma", "property": "phonon spectrum", "method": {"name": "harmonic phonons by finite displacements in r²SCAN", "program": "The DFT code for the forces and phonopy 4.13 for the interpolation, with our own scripts for the force constants and sums", "known_error": "In our tests of r²SCAN on insulators without moments, the highest optical frequency at Γ, without any longitudinal shift, was typically 1.3% from the measured one (91 crystals) and the entropy at 298 K 1.2% (62), with nine in ten within about 6 and 4%, but one soft polar mode was 30% too low."}, "notes": ["The force constants are from frozen waves at 5 distinct wavevectors, on a superlattice that is at least 11 Å across.", "The LO–TO splitting is from Born charges and ε∞ found by perturbation theory with r²SCAN.", "The sums over the modes are given whether or not the crystal survives to each temperature, and leave out anharmonicity and thermal expansion.", "An instability between the calculated wavevectors could be missed, as could a weak one to a uniform strain.", "The Debye temperature is that of a Debye spectrum with the same mean frequency, and can lie far from the usual one, which rests on the sound waves.", "The dispersion's lines are in the reciprocal axes of the conventional cell, and run from Γ up to the wave that doubles the primitive cell. A point with * is interpolated, which is least sure for the lowest branches, and can make a real mode imaginary. At ζ = 0 the longitudinal modes have their shift for that direction.", "Wavevectors q are in the reciprocal axes of the conventional cell.", "The remaining notes are on the crystal's structure and ground state.", "The gap of an oxide of Zn, Cd, In or tetravalent Sn in r²SCAN is often half the real one."], "structure": {"cell": {"a": 5.811, "b": 5.934, "c": 8.328}, "sites": [["Zn", "4c", 0.25, 0.25, 0.25], ["Ga", "4a", 0, 0, 0], ["Ga", "4e", 0, 0.25, 0.6347], ["O", "8h", 0, 0.005, 0.2354], ["O", "8i", 0.2352, 0.25, 0.9979]], "relaxed_in": "r²SCAN", "starting_structure": "a guess, made by putting other elements into another crystal's structure, and relaxing or resizing it with learned potentials"}, "values": {"has_imaginary_modes": false, "highest_frequency_cm-1": 725, "optical_frequencies_at_gamma_cm-1": [103, 121, 136, 172, 177, 182, 184, 195, 201, 206, 207, 295, 308, 309, 324, 329, 331, 331, 334, 335, 339, 380, 381, 397, 399, 447, 454, 484, 488, 517, 533, 534, 567, 570, 596, 598, 623, 701, 722], "frequencies_at_zone_boundary_cm-1": {"q = (0, 1/2, 1/2)": [94, 103, 111, 111, 115, 154, 155, 185, 188, 191, 226, 243, 249, 253, 264, 277, 285, 290, 319, 334, 341, 357, 359, 381, 394, 407, 408, 456, 478, 488, 500, 505, 507, 532, 542, 551, 582, 586, 668, 674, 701, 720], "q = (1/2, 0, 1/2)": [97, 97, 113, 121, 128, 147, 165, 182, 186, 192, 218, 227, 232, 241, 243, 284, 311, 323, 328, 345, 353, 359, 363, 375, 386, 408, 420, 427, 476, 494, 495, 499, 511, 520, 556, 573, 598, 611, 634, 640, 711, 721], "q = (0, 0, 1)": [103, 129, 130, 134, 164, 166, 173, 176, 179, 190, 210, 215, 233, 243, 271, 273, 289, 292, 305, 331, 336, 369, 384, 389, 422, 423, 432, 465, 473, 492, 501, 508, 525, 529, 529, 538, 593, 604, 660, 664, 699, 714], "q = (1/2, 1/2, 0)": [120, 120, 125, 125, 162, 162, 176, 176, 184, 184, 221, 221, 227, 227, 281, 281, 291, 291, 323, 323, 373, 373, 382, 382, 396, 396, 447, 447, 484, 484, 509, 509, 530, 530, 557, 557, 570, 570, 670, 670, 702, 702]}, "dispersion_cm-1": {"(ζ, 0, 0)": {"ζ = 0": [0, 0, 0, 103, 121, 136, 175, 177, 182, 184, 195, 201, 206, 207, 295, 308, 309, 327, 329, 331, 331, 334, 339, 380, 381, 397, 399, 447, 448, 454, 484, 488, 517, 533, 567, 570, 596, 598, 623, 676, 701, 722], "ζ = 1/2*": [87, 114, 129, 131, 144, 151, 157, 178, 180, 191, 194, 201, 224, 252, 278, 288, 292, 330, 339, 347, 351, 355, 357, 379, 385, 396, 423, 445, 479, 483, 492, 507, 515, 517, 557, 574, 595, 613, 617, 668, 697, 719], "ζ = 1": [103, 129, 130, 134, 164, 166, 173, 176, 179, 190, 210, 215, 233, 243, 271, 273, 289, 292, 305, 331, 336, 369, 384, 389, 422, 423, 432, 465, 473, 492, 501, 508, 525, 529, 529, 538, 593, 604, 660, 664, 699, 714]}, "(0, ζ, 0)": {"ζ = 0": [0, 0, 0, 103, 121, 137, 172, 177, 182, 184, 195, 201, 206, 207, 295, 308, 324, 329, 331, 331, 334, 334, 335, 339, 381, 397, 399, 442, 454, 484, 488, 503, 517, 533, 534, 567, 570, 596, 623, 701, 707, 722], "ζ = 1/2*": [85, 109, 114, 131, 144, 153, 161, 175, 181, 183, 208, 218, 247, 268, 275, 287, 287, 294, 316, 341, 343, 358, 361, 382, 382, 386, 421, 460, 474, 501, 502, 507, 511, 530, 531, 556, 579, 582, 661, 688, 692, 718], "ζ = 1": [103, 129, 130, 134, 164, 166, 173, 176, 179, 190, 210, 215, 233, 243, 271, 273, 289, 292, 305, 331, 336, 369, 384, 389, 422, 423, 432, 465, 473, 492, 501, 508, 525, 529, 529, 538, 593, 604, 660, 664, 699, 714]}, "(0, 0, ζ)": {"ζ = 0": [0, 0, 0, 103, 121, 136, 172, 178, 182, 186, 195, 201, 206, 207, 295, 308, 309, 324, 329, 331, 331, 334, 335, 356, 380, 397, 399, 447, 454, 474, 484, 488, 517, 533, 534, 570, 596, 598, 623, 680, 722, 722], "ζ = 1/2*": [74, 80, 109, 132, 136, 142, 160, 185, 186, 187, 191, 198, 206, 238, 294, 299, 305, 310, 323, 330, 333, 362, 363, 374, 385, 393, 423, 445, 471, 483, 500, 501, 505, 528, 535, 560, 596, 617, 619, 677, 709, 724], "ζ = 1": [103, 129, 130, 134, 164, 166, 173, 176, 179, 190, 210, 215, 233, 243, 271, 273, 289, 292, 305, 331, 336, 369, 384, 389, 422, 423, 432, 465, 473, 492, 501, 508, 525, 529, 529, 538, 593, 604, 660, 664, 699, 714]}}, "density_of_states": {"bin_width_cm-1": 40, "percent_of_modes": [0, 1, 5, 9, 10, 6, 5, 8, 8, 10, 3, 5, 9, 6, 6, 1, 3, 5, 1]}, "mean_frequency_cm-1": 365, "mean_frequency_by_element_cm-1": {"Zn": 197, "Ga": 239, "O": 469}, "debye_temperature_of_the_mean_frequency_K": 700, "widest_gap_cm-1": 0, "zero_point_energy_meV_per_atom": 67.8, "vibrational_free_energy_meV_per_atom": {"50 K": 68, "100 K": 67, "200 K": 59, "298 K": 44, "600 K": -37, "1000 K": -200}, "vibrational_entropy_J_per_K_mol_atoms": {"50 K": 0.7, "100 K": 3.6, "200 K": 11.0, "298 K": 17.8, "600 K": 32.8, "1000 K": 44.9}, "isochoric_heat_capacity_J_per_K_mol_atoms": {"50 K": 2.0, "100 K": 6.9, "200 K": 14.8, "298 K": 19.0, "600 K": 23.1, "1000 K": 24.3}, "isochoric_specific_heat_at_298_K_J_per_g_K": 0.494, "mean_on_site_force_constant_N_per_m": {"Zn": 180, "Ga": 294, "O": 226}, "rms_displacement_along_one_axis_at_298_K_Å": {"Zn": 0.072, "Ga": 0.061, "O": 0.068}, "rms_displacement_along_one_axis_at_0_K_Å": {"Zn": 0.04, "Ga": 0.035, "O": 0.051}, "rms_displacement_by_axis_at_298_K_Å": {"Zn": {"a": 0.07, "b": 0.072, "c": 0.074}, "Ga": {"a": 0.064, "b": 0.059, "c": 0.06}, "O": {"a": 0.07, "b": 0.068, "c": 0.068}}}, "measured": ["Measured on Zn(GaO2)2 (Fd-3m): highest zone-centre phonon 714 cm⁻¹ (Raman).", "Measured on Zn(GaO2)2 (Fd-3m): highest zone-centre phonon 706 cm⁻¹ (powder, Raman)."], "ground_state": {"method": "r²SCAN", "program": "dft", "energy_above_hull_meV_per_atom": 57, "magnetic_order": "none"}, "notes_on_the_results": {"notes": ["The optical frequencies at Γ are without the shift of the longitudinal modes, which takes none above the highest.", "The zone's boundary is listed only where a wave doubles the cell. The softest mode there has 83% of its kinetic energy on Zn and 12% on O. Zn moves furthest.", "The spectrum has no gap wider than 6 cm⁻¹.", "The remaining notes are on the crystal's structure and ground state.", "The crystal lies 57 meV per atom above another structure of this formula, one from the Materials Project in space group Fd-3m."]}, "run_times": {"this_property": ["r²SCAN single point (14 atoms, 6×6×6 k-mesh): 13 s on 4 vCPUs (AMD EPYC).", "r²SCAN single point, 64 runs: from 9 s (14 atoms, 6×6×6 k-mesh) to 24 s (28 atoms, 108 k-points) on 16 vCPUs, summing to 18 min.", "r²SCAN DFPT permittivity and Born charges with their ground state (14 atoms, 5×5×5 k-mesh, further k-points of its own for the field's response): 24 s on 16 vCPUs (AMD EPYC).", "phonopy, phonon spectrum and thermal properties from given force constants (14 atoms): 4 s on 4 vCPUs (AMD EPYC).", "phonopy, phonon density of states from given force constants (14 atoms): 3 s on 4 vCPUs (AMD EPYC).", "phonopy, phonon dispersion from given force constants (14 atoms): 2 s on 4 vCPUs (AMD EPYC).", "Together these used 5.0 vCPU-hours."]}}